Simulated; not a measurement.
{"subject": "Diffusion of one Ta adatom on bare wurtzite ZnO(10-10)", "series": ["Adatoms on bare wurtzite ZnO(10-10), in which the adatom changes", "Ta adatoms on bare faces of compounds and semiconductors, in which the substrate changes"], "substrate": "The cell has Zn₆₄O₆₄ and one adatom, in 12.90 × 10.39 Å at 90°, and is 24.8 Å high. The slab was cut from the bulk crystal, with 4 bilayers, of which the lowest 2 are held. Its back is bare. Its lattice constants are r²SCAN+rVV10's. The clean slab was relaxed in each semilocal method, also from one random shake, which found nothing lower by over 0.02 eV.", "method": {"r²SCAN+rVV10": "Plane-wave PAW in the DFT code, with a cutoff of 570 eV (the middle of a smooth one), 2 × 2 k-points shifted off Γ, Gaussian smearing of 0.01 eV extrapolated to zero, and a dipole correction. Spin is collinear, with a free moment. Each site and saddle is converged to 0.03 eV/Å on DFT's own forces, and each saddle's DFT curvature along its path is negative or nearly zero, unless a doubt says otherwise. Forces had an SCF tolerance of 1e-6 eV an atom, which is looser than the default. Each energy had the default, and the program's search for lower electronic states.", "rev-vdW-DF2": "Converged in the same way in the same cell, with a cutoff of 510 eV. r²SCAN+rVV10's points didn't give its barriers, so it had a search of its own, from those paths.", "PBEsol": "Converged in the same way in the same cell, with a cutoff of 510 eV. r²SCAN+rVV10's points didn't give its barriers, so it had a search of its own, from those paths.", "HSE06+D3(BJ)": "Single points on r²SCAN+rVV10's structures, at 510 eV, with the search for lower electronic states. D3 has its published weights, under which its coefficients can jump along a path, so the barriers are HSE06's without it. Only each route's highest saddle was repeated.", "search": "The learned potential PET-MAD-S v1.6.0 and then PET-OMat-S v1.0.0, corrected to this case's 46 r²SCAN+rVV10 points, proposed the structures. From 18 unlike places it found 2 sites and traced 4 paths between sites. Exchange with the surface's atoms isn't covered. Every energy here is DFT's, but which sites a saddle joins, and the stability of each point in other directions, rest on that corrected potential. Further rounds let routes stop at minima beneath the surface that lie above the lowest site, but DFT converged no lower route, so the sites and routes are the earlier rounds'.", "left_out": "The energies have no zero-point or thermal part, and no spin–orbit coupling. The cell is neutral, and the surface has no defects but those named."}, "known_errors": ["Against 87 measured barriers on flat faces, mostly of metals, r²SCAN+rVV10's median error is 26% (0.08 eV), more often too high than too low, which misses our mark of 20%. Between cases that share an adatom or a substrate and differ by over 0.1 eV, it has the right order in 169 of 186 pairs, with a mean error of 47% of the mean difference. The measurements have errors too, and those of different laboratories sometimes differ severalfold. Only 9 of them aren't on metals (Ge(001), Si(001), TiO2(110), graphene), and there the median error is 31% (0.09 eV), or 26% in PBEsol.", "Against 26 measured adsorption energies of metal atoms, nearly all on metals, r²SCAN+rVV10's median error is 26% (0.53 eV; always guessing the measured median gives 15%), and it binds too strongly in 21. That misses our mark of 10%.", "A harder search from other starts, begun on another potential, was made for 19 random cases of this sort (4 slower ones, on the less symmetric faces above all, had not ended, and may do worse). It changed 1 of 18 barriers by over 0.03 eV (+0.12 eV), and 3 more had a value in only one of the searches. Rearranged structures are only met by chance, and it met one over 0.1 eV below the usual search's lowest in 4 of those cases. In one its lowest site was 0.1 eV (3%) lower.", "Thicker or wider slabs of this sort weren't tried with an adatom."], "meanings": "An adsorption energy is from the clean slab and the free atom, and is negative where the atom binds. A barrier for hopping is the highest saddle on the lowest route that was found from the adatom's lowest site to a copy of it, less that site's energy. A structure counts as rearranged, and not as a site, if an atom of the slab has left its place, or if the adatom lies over 2 Å below where it would touch the slab from above (by covalent radii).", "doubts": ["Some of these results are doubtful; see the notes after them."], "energies_eV": {"adsorption energy": {"r²SCAN+rVV10": -4.019, "rev-vdW-DF2": -4.17, "HSE06+D3(BJ)": -3.767}, "adsorption energy in the rearranged structure": {"r²SCAN+rVV10": -8.654}}, "not_found": ["PBEsol has no barrier for hopping in the easiest direction, as the starts that were followed sank or reacted on the learned potential. That is no proof that DFT has no site on the surface.", "The barrier for hopping in the easiest direction isn't given in r²SCAN+rVV10 and HSE06, as r²SCAN+rVV10's lowest route runs below the site from which it starts, by 1.06 eV on the corrected potential, so the atom may be trapped on the way. That route's top lies 0.03 and 0.07 eV above the site.", "The barrier for hopping in the easiest direction isn't given in rev-vdW-DF2, as rev-vdW-DF2's lowest route runs below the site from which it starts, by 1.33 eV on the corrected potential, so the atom may be trapped on the way. That route's top lies 0.00 eV above the site.", "r²SCAN+rVV10 has no barrier for hopping in any other direction, as its search found no stable site or no path for that.", "rev-vdW-DF2 has no barrier for hopping in any other direction, as its search found no stable site or no path for that."], "agreement_between_methods": ["The adsorption energy spans 0.403 eV among these 3 methods, or 10% of their mean size.", "They agree on the sign of each energy that more than one of them gives."], "sites_and_saddles_in_r²SCAN+rVV10": {"lowest site": {"nearest_neighbours_A": "1 O at 1.80, 1 Zn at 2.61", "height_over_the_clean_slab's_outermost_atom_A": 1.69, "most_displaced_atom_of_the_slab": "Zn, by 1.26 Å, with its neighbours 2 O at 2.07, 1 O at 2.13, 1 Ta at 2.61 Å", "adatom's_Bader_charge_e": 0.9, "adatom's_Hirshfeld_moment_muB": 2.43, "cell's_moment_muB": 3.0, "highest_filled_and_lowest_empty_level_at_the_sampled_k_points_from_the_vacuum_eV": {"r²SCAN+rVV10": [-3.87, -3.72], "HSE06+D3(BJ)": [-3.84, -3.6]}, "atoms_around_the_adatom_A": "Ta 0.00 0.00 0.00; O 0.00 1.09 -1.44; Zn 0.00 -2.23 -1.35; Zn -1.67 1.32 -2.58; Zn 1.67 1.32 -2.58; O -3.19 0.67 -1.66; O 3.19 0.67 -1.66; O -1.59 -2.01 -2.65; O 1.59 -2.01 -2.65; Zn -3.14 -1.17 -1.98; Zn 3.14 -1.17 -1.98"}, "saddle of the hop in the easiest direction, whose barrier isn't given": {"energy_over_the_lowest_site_eV": 0.033, "nearest_neighbours_A": "1 O at 1.80, 1 Zn at 2.61", "height_over_the_clean_slab's_outermost_atom_A": 1.61, "most_displaced_atom_of_the_slab": "Zn, by 1.23 Å, with its neighbours 1 O at 2.04, 1 O at 2.07, 1 O at 2.12, 1 Ta at 2.61 Å", "adatom's_Bader_charge_e": 0.91, "adatom's_Hirshfeld_moment_muB": 2.31, "cell's_moment_muB": 3.0, "highest_filled_and_lowest_empty_level_at_the_sampled_k_points_from_the_vacuum_eV": {"r²SCAN+rVV10": [-3.84, -3.71], "HSE06+D3(BJ)": [-3.8, -3.56]}, "adatom's_rough_share_of_the_motion_along_the_path": 0.81, "atoms_around_the_adatom_A": "Ta 0.00 0.00 0.00; O -0.54 1.04 -1.37; Zn -0.57 -2.18 -1.31; O 2.58 0.72 -1.57; Zn 1.10 1.38 -2.57; Zn 2.52 -1.15 -1.81; O 1.01 -1.97 -2.63; Zn -2.22 1.34 -2.46; O -2.18 -1.97 -2.54; O -3.77 0.71 -1.58"}, "rearranged structure": {"energy_over_the_lowest_site_eV": -4.635, "place": "beneath the surface", "nearest_neighbours_A": "1 O at 1.84, 1 O at 1.87, 1 O at 1.90, 1 O at 2.09", "height_over_the_clean_slab's_outermost_atom_A": -0.58, "most_displaced_atom_of_the_slab": "Zn, by 3.11 Å, with its neighbours 1 O at 1.95, 2 O at 2.00, 1 Zn at 2.49, 1 O at 2.97, 1 Zn at 3.02, 1 Zn at 3.03, 1 Ta at 3.07 Å", "adatom's_Bader_charge_e": 2.6, "adatom's_Hirshfeld_moment_muB": 0.02, "cell's_moment_muB": 0.82, "atoms_around_the_adatom_A": "Ta 0.00 0.00 0.00; O 0.86 0.77 1.44; O -1.57 -0.82 0.58; O -0.37 1.74 -0.66; O -0.02 -0.69 -1.97; Zn 1.63 -2.26 0.07; Zn 1.64 2.40 0.78; Zn 3.05 -0.24 -0.30; Zn -1.64 -2.77 0.24; Zn -1.78 2.81 0.18; O 0.06 -3.35 -0.33; Zn -3.37 -0.14 -0.25; Zn 1.59 -0.15 -3.12; Zn -1.67 -0.14 -3.10; Zn -0.06 2.55 -2.45; Zn -0.05 -2.73 -2.26; O 3.12 1.70 -0.35; O -3.32 1.81 -0.33; O 3.19 -0.83 -2.20; O 1.56 1.80 -3.17; O -3.26 -0.75 -2.14; O -1.71 1.81 -3.19"}}, "in_the_other_searches": {"rev-vdW-DF2": {"lowest site": {"nearest_neighbours_A": "1 O at 1.78, 1 Zn at 2.63", "size_of_the_adatom's_moment_muB": 2.1}, "saddle of the easiest hop": {"nearest_neighbours_A": "1 O at 1.78, 1 Zn at 2.63", "size_of_the_adatom's_moment_muB": 2.07}}}, "clean_surface": {"band_edges_on_a_Γ_centred_2x2_mesh_from_the_vacuum_eV": {"r²SCAN+rVV10": [-5.91, -4.65], "HSE06+D3(BJ)": [-6.7, -4.17]}, "the_same_at_the_k_points_of_the_adatom's_runs,_which_can_miss_the_edges": {"r²SCAN+rVV10": [-6.07, -4.2], "HSE06+D3(BJ)": [-6.86, -3.74]}}, "free_atom": {"moment_muB": {"r²SCAN+rVV10": 3.0, "rev-vdW-DF2": 3.0, "PBEsol": 3.0, "HSE06+D3(BJ)": 3.0}}, "notes_on_the_results": {"doubts": ["The search met a structure in which the atom has gone beneath the surface, or displaced or reacted with its atoms, and which is 4.63 eV lower in r²SCAN+rVV10 and 5.04 eV lower in rev-vdW-DF2. So any barriers are those of a metastable adatom, and the barrier to that structure, which wasn't calculated, may be lower.", "In r²SCAN+rVV10 the rearranged structure has partly filled or nearly touching levels, so the energy and moment there may depend on the cell and the k-mesh, and no polaron was sought."]}, "run_times": ["r²SCAN+rVV10 relaxation of a clean slab (128 atoms): 177 s on 16 vCPUs (AMD EPYC).", "search for sites and paths on the learned potential PET-MAD-S v1.6.0 (129 atoms): 514 s on 16 vCPUs (AMD EPYC).", "r²SCAN+rVV10 single points that steer the search in the DFT code, 6 runs (129 atoms): 27 to 52 s each on one H100.", "single points that steer the search, in the DFT code, with no result as it stopped with an error: 4 s on one H100.", "r²SCAN+rVV10 single points that steer the search in the DFT code (129 atoms): 655 s on 16 vCPUs (Intel Xeon 6975P-C).", "search for sites and paths on the learned potential PET-OMat-S v1.0.0, corrected to the DFT points so far, 13 runs (129 atoms): 52 to 819 s each on 16 vCPUs (AMD EPYC, Intel Xeon).", "r²SCAN+rVV10 points that settle a minimum, and its search for lower states, in the DFT code, 4 runs (129 atoms): 46 to 121 s each on one H100.", "r²SCAN+rVV10 points that settle a saddle, and its search for lower states, in the DFT code, 2 runs (129 atoms): 54 to 93 s each on one H100.", "r²SCAN+rVV10 single point of a clean slab, with the search for lower states, in the DFT code (128 atoms): 124 s on 16 vCPUs (AMD EPYC).", "r²SCAN+rVV10 states of a free atom in the DFT code (1 atoms): 64 s on 8 vCPUs (AMD EPYC).", "r²SCAN+rVV10 single point of a clean slab, for its band edges, in the DFT code (128 atoms): 7 s on one H200.", "r²SCAN+rVV10 single points for the adatom's vibrations in the DFT code, 2 runs (129 atoms): 43 to 44 s each on one H100.", "rev-vdW-DF2 relaxation of a clean slab, 2 runs (128 atoms): 33 to 136 s each on 16 vCPUs (AMD EPYC).", "rev-vdW-DF2 single point of a clean slab, with the search for lower states, in the DFT code (128 atoms): 88 s on 16 vCPUs (AMD EPYC).", "rev-vdW-DF2 states of a free atom in the DFT code (1 atoms): 44 s on 8 vCPUs (AMD EPYC).", "rev-vdW-DF2 points that settle a minimum, and its search for lower states, in the DFT code, 2 runs (129 atoms): 29 to 43 s each on one H100.", "rev-vdW-DF2 points that settle a saddle, and its search for lower states, in the DFT code, 2 runs (129 atoms): 59 to 91 s each on one H100.", "rev-vdW-DF2 single points that steer the search in the DFT code, 4 runs (129 atoms): 19 to 28 s each on one H100.", "PBEsol relaxation of a clean slab, 2 runs (128 atoms): 18 to 107 s each on 16 vCPUs (AMD EPYC).", "PBEsol single point of a clean slab, with the search for lower states, in the DFT code (128 atoms): 101 s on 16 vCPUs (AMD EPYC).", "PBEsol states of a free atom in the DFT code (1 atoms): 22 s on 8 vCPUs (AMD EPYC).", "PBEsol points that settle a minimum, and its search for lower states, in the DFT code, 3 runs (129 atoms): 50 to 75 s each on one H100.", "PBEsol points that settle a saddle, and its search for lower states, in the DFT code, 2 runs (129 atoms): 46 to 72 s each on one H100.", "PBEsol single points that steer the search in the DFT code, 5 runs (129 atoms): 14 to 26 s each on one H100.", "HSE06+D3(BJ) single point of a clean slab, with the search for lower states, in the DFT code (128 atoms): 51 s on one H200.", "HSE06+D3(BJ) states of a free atom in the DFT code (1 atoms): 63 s on 8 vCPUs (AMD EPYC).", "HSE06+D3(BJ) single point of a clean slab, for its band edges, in the DFT code (128 atoms): 11 s on one H200.", "HSE06+D3(BJ) single points, with the search for lower states, in the DFT code (129 atoms): 240 s on one H100."]}